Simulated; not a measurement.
{"material": "amorphous SiO₂/largely crystalline HfO₂ with an oxide layer of 75% Lu and 25% Ge", "family": "dipole layers between amorphous silica and largely crystalline hafnia", "design": {"dopant": "Ge", "codopant": "Lu", "share": 75}, "added_cations_1e14_per_cm2": {"Ge": 1.81, "Lu": 5.44}, "method": "Learned potentials made this structure. NEP89 quenched the two films, and PET-MAD relaxed them, and then, with every mass set to 25 u, melted the middle of the stack at 5000 K, held it at 3200 K for 4.5 ps, cooled it to 1400 K in 9 ps and then to 100 K, and relaxed it. r²SCAN at 500 eV (PAW, Γ point, dipole correction) then relaxed it for up to 12 steps, towards 0.12 eV/Å. Atoms tagged 0 stayed where the potentials put them, and those tagged 2 moved as one body. The undoped stacks' and crystalline oxides' values were calculated beforehand in the DFT code, with the same PAW files. A threshold shift is the vacuum step of a blank, which is the same stack with a layer of HfO₂, less this stack's.", "check_against_measurements": "This method missed its check: for six elements, differences between mean shifts were 0.32 V off, where 0.25 was allowed and predicting no change gives 0.44. That supports a large change's direction, and not its size. The other quantities are unchecked. No measured shift was compared for Ge. No measured shift was compared for Lu.", "limits": "There is no silicon channel, gate metal or fixed charge, and the layer was put at the interface by hand. The potentials have no explicit long-range electrostatics. PET-MAD's energies favour large dipoles more than r²SCAN's do, so it probably exaggerates differences between layers. The slab's free faces can set its gap. The melt's height is fixed by an assumed volume for each oxide, which the added thickness mostly repeats.", "note": "This is one small glass. Its step scatters from glass to glass by 0.6 to 1.2 V, depending on the layer, so only the mean of many is a prediction. A state's shares are as the DFT code divides it among the atoms, and another division would give other shares.", "zero_of_the_shifts": "The blank only adds HfO₂ to HfO₂, which should shift nothing, yet its vacuum step lies 0.26 ± 0.05 V from that of the stack with no layer, for an unknown cause. So the zero of these shifts is unsure by about that much, and those from the blank were mostly more negative than the measured ones. This layer's mean shift is negative from the blank and positive from the stack with no layer, so the calculation doesn't show which way it moves a threshold.", "threshold_shift_of_all_cells_V": {"mean": -0.256, "standard_error": 0.082, "cells": 127, "mean_from_the_stack_with_no_layer": 0.015}, "r2SCAN": {"vacuum_step_hafnia_less_silica_eV": -1.167, "slab_gap_eV": 4.197, "highest_filled_state_shares": {"O": 0.93, "Si": 0.02, "Hf": 0.01, "Lu": 0.04, "Ge": 0.01}, "lowest_empty_state_shares": {"O": 0.4, "Si": 0.0, "Hf": 0.6, "Lu": 0.0, "Ge": 0.0}, "threshold_shift_V": -0.25, "largest_force_left_eV_per_angstrom": 0.108, "dopants": {"Ge": {"effective_coordination_number": 4.71, "oxygen_bond_angstrom": 1.82, "share_of_its_oxygens_on_Si": 0.5, "share_of_its_oxygens_on_Hf": 0.5}, "Lu": {"effective_coordination_number": 5.22, "oxygen_bond_angstrom": 2.208, "share_of_its_oxygens_on_Si": 0.65, "share_of_its_oxygens_on_Hf": 0.42}}, "Si_O_Si_bridges": 38, "oxygens_on_one_Si": 20, "O_O_bonds": 0}, "structure_from_the_learned_potentials": {"cell_angstrom": [10.5, 10.5, 29.0], "elements": "O O O O O O Si O O O O O Si Si O O Si O O Si O O Si Si O O O Si O Si Si O O O O O Si O O O Si O O Si Si Si O Si Si Si Si Si O O Si Si O O O O O Si O O Si O O O O O O O Hf O Hf Hf O Hf Hf Hf O Hf O O O O O O O Hf Hf O Hf Hf O O O O Hf O O O Hf O O O O Hf O O O O O Hf O O O Hf Hf Hf O Hf O O O Hf Hf O O O O O O O O O O Hf Hf O O O Hf O O O O O Lu Lu Lu O Lu O O O Ge O O Ge O O O Lu Lu", "tags": "110111010000111101000011111101010110011010100010111110011111100110000001211121212222122121212111212211212112111221112111122221221122122221211122111111111111111111111", "positions_angstrom": [[8.978, 3.453, 11.532], [8.316, 9.958, 11.434], [5.738, 10.232, 6.19], [5.687, 10.136, 12.038], [3.674, 7.635, 15.403], [4.615, 1.399, 10.404], [6.43, 6.566, 7.418], [1.311, 5.627, 11.427], [1.25, 0.537, 7.303], [0.655, 1.933, 5.183], [3.642, 8.702, 6.628], [6.142, 5.999, 8.94], [2.201, 8.336, 15.319], [5.275, 7.179, 9.933], [10.056, 1.305, 8.978], [6.447, 3.998, 10.773], [0.728, 7.141, 7.819], [2.202, 1.796, 9.386], [9.621, 7.134, 5.272], [8.644, 1.46, 8.157], [10.139, 5.967, 7.576], [3.02, 0.403, 5.51], [5.534, 1.249, 11.753], [7.166, 0.933, 15.264], [1.075, 3.214, 12.184], [5.92, 0.124, 15.797], [7.323, 7.882, 12.271], [2.171, 4.393, 12.035], [0.461, 9.756, 5.077], [6.771, 6.221, 14.501], [0.999, 1.764, 8.34], [4.877, 6.23, 11.126], [2.16, 6.698, 7.167], [0.871, 7.255, 9.406], [7.079, 1.627, 11.359], [4.944, 6.432, 6.704], [1.363, 0.512, 5.686], [7.881, 2.584, 9.082], [7.422, 5.61, 13.046], [7.773, 0.113, 7.931], [3.805, 1.64, 9.031], [8.379, 9.39, 5.761], [1.909, 9.293, 14.035], [7.14, 9.61, 6.818], [4.124, 10.233, 6.567], [3.674, 7.267, 7.339], [5.01, 9.512, 20.258], [10.28, 2.947, 6.167], [0.426, 6.854, 10.895], [8.431, 6.721, 12.378], [8.873, 0.06, 12.862], [7.672, 2.94, 10.667], [5.055, 2.281, 12.86], [0.056, 8.493, 7.224], [9.87, 8.713, 5.771], [6.864, 9.186, 11.455], [7.624, 0.467, 13.79], [3.402, 3.998, 11.07], [4.286, 2.958, 8.263], [9.566, 6.87, 13.54], [8.549, 0.773, 16.244], [9.252, 5.818, 6.22], [8.962, 2.128, 6.705], [6.166, 8.507, 10.119], [10.066, 2.916, 12.65], [9.746, 4.379, 5.576], [3.961, 7.389, 8.934], [6.796, 8.162, 7.481], [7.65, 5.815, 6.626], [4.055, 0.388, 8.061], [0.745, 3.134, 7.483], [0.77, 8.163, 11.77], [5.145, 6.656, 22.392], [6.227, 7.45, 18.069], [3.529, 2.874, 19.79], [6.959, 3.947, 16.611], [5.144, 2.772, 23.866], [6.734, 8.398, 19.788], [3.394, 4.068, 23.496], [10.374, 8.46, 19.641], [1.645, 2.772, 23.868], [6.896, 9.319, 23.493], [10.395, 0.289, 22.107], [6.894, 2.818, 21.911], [5.057, 4.701, 16.835], [5.147, 8.024, 23.864], [5.144, 10.464, 23.918], [2.949, 4.747, 13.431], [3.393, 2.817, 21.911], [9.959, 2.288, 16.088], [3.395, 9.318, 23.493], [10.325, 6.973, 18.143], [6.892, 4.068, 23.496], [10.342, 2.823, 19.857], [7.801, 5.557, 15.592], [10.053, 1.916, 18.122], [3.395, 0.29, 22.104], [7.051, 2.567, 15.228], [8.643, 6.654, 22.394], [10.398, 8.069, 21.907], [8.509, 9.404, 19.873], [3.921, 9.556, 18.032], [10.395, 9.316, 23.495], [8.594, 1.586, 20.229], [3.396, 5.541, 22.107], [0.372, 4.577, 19.104], [1.671, 1.992, 20.199], [1.644, 6.654, 22.391], [1.152, 1.51, 16.113], [3.707, 1.511, 18.322], [1.532, 5.246, 16.386], [8.645, 8.023, 23.865], [8.644, 10.465, 23.923], [6.953, 3.173, 19.843], [7.17, 2.368, 18.029], [5.193, 4.144, 20.028], [10.396, 2.816, 21.914], [8.519, 0.472, 18.448], [9.017, 5.5, 18.789], [3.323, 8.324, 19.752], [9.253, 4.156, 16.906], [5.146, 1.405, 22.393], [3.396, 8.067, 21.909], [1.644, 5.214, 23.919], [5.144, 5.214, 23.92], [5.03, 5.678, 18.658], [1.644, 1.404, 22.395], [8.646, 2.774, 23.868], [3.448, 6.947, 18.186], [5.121, 6.933, 20.313], [8.641, 5.214, 23.922], [6.893, 5.54, 22.106], [1.645, 6.962, 20.175], [6.898, 8.069, 21.908], [1.644, 8.023, 23.862], [6.897, 0.292, 22.106], [1.646, 10.464, 23.921], [1.678, 5.895, 18.283], [10.394, 4.068, 23.498], [7.061, 4.939, 18.504], [6.566, 10.163, 18.399], [5.408, 5.343, 14.417], [8.647, 1.406, 22.397], [10.392, 5.54, 22.108], [3.074, 4.508, 18.798], [8.574, 6.908, 20.163], [1.694, 9.488, 19.714], [9.866, 1.322, 12.709], [5.422, 8.693, 16.403], [4.778, 4.404, 9.574], [10.093, 5.516, 15.247], [9.95, 3.528, 14.21], [1.745, 0.178, 17.72], [9.302, 6.517, 11.012], [10.184, 9.867, 18.184], [9.667, 9.465, 13.73], [0.462, 8.342, 13.472], [5.317, 1.62, 20.2], [1.105, 7.155, 14.757], [4.937, 0.288, 18.911], [1.739, 8.876, 16.72], [6.541, 7.72, 14.914], [8.716, 4.113, 20.216], [3.47, 5.482, 15.368], [5.136, 4.368, 12.573]]}, "structure_after_r2SCAN": {"cell_angstrom": [10.5, 10.5, 29.0], "elements": "O O O O O O Si O O O O O Si Si O O Si O O Si O O Si Si O O O Si O Si Si O O O O O Si O O O Si O O Si Si Si O Si Si Si Si Si O O Si Si O O O O O Si O O Si O O O O O O O Hf O Hf Hf O Hf Hf Hf O Hf O O O O O O O Hf Hf O Hf Hf O O O O Hf O O O Hf O O O O Hf O O O O O Hf O O O Hf Hf Hf O Hf O O O Hf Hf O O O O O O O O O O Hf Hf O O O Hf O O O O O Lu Lu Lu O Lu O O O Ge O O Ge O O O Lu Lu", "tags": "110111010000111101000011111101010110011010100010111110011111100110000001211121212222122121212111212211212112111221112111122221221122122221211122111111111111111111111", "positions_angstrom": [[8.842, 3.258, 11.668], [8.274, 9.793, 11.576], [5.738, 10.232, 6.19], [5.63, 10.004, 12.161], [3.49, 7.264, 15.582], [4.482, 1.194, 10.489], [6.43, 6.566, 7.418], [1.162, 5.482, 11.393], [1.25, 0.537, 7.303], [0.655, 1.933, 5.183], [3.642, 8.702, 6.628], [6.142, 5.999, 8.94], [2.049, 8.018, 15.428], [5.26, 7.152, 9.951], [10.058, 1.301, 8.967], [6.348, 3.874, 10.791], [0.728, 7.141, 7.819], [2.19, 1.799, 9.387], [9.621, 7.134, 5.272], [8.644, 1.46, 8.157], [10.139, 5.967, 7.576], [3.02, 0.403, 5.51], [5.46, 1.101, 11.79], [7.063, 0.626, 15.412], [0.945, 3.096, 12.258], [5.849, -0.259, 15.895], [7.205, 7.731, 12.382], [2.033, 4.28, 12.047], [0.461, 9.756, 5.077], [6.599, 5.925, 14.596], [0.999, 1.764, 8.34], [4.837, 6.19, 11.126], [2.16, 6.698, 7.167], [0.771, 7.199, 9.432], [6.978, 1.444, 11.278], [4.944, 6.432, 6.704], [1.363, 0.512, 5.686], [7.879, 2.555, 9.112], [7.215, 5.429, 13.088], [7.773, 0.113, 7.931], [3.792, 1.579, 9.094], [8.379, 9.39, 5.761], [1.839, 8.938, 14.107], [7.14, 9.61, 6.818], [4.124, 10.233, 6.567], [3.674, 7.267, 7.339], [4.822, 9.188, 20.467], [10.28, 2.947, 6.167], [0.273, 6.728, 10.899], [8.275, 6.528, 12.444], [8.84, -0.137, 13.004], [7.577, 2.811, 10.702], [5.025, 2.173, 12.881], [0.056, 8.493, 7.224], [9.87, 8.713, 5.771], [6.808, 9.062, 11.572], [7.592, 0.318, 13.916], [3.293, 3.938, 11.082], [4.351, 2.884, 8.357], [9.407, 6.611, 13.614], [8.419, 0.46, 16.415], [9.252, 5.818, 6.22], [8.962, 2.128, 6.705], [6.168, 8.458, 10.175], [9.958, 2.717, 12.758], [9.746, 4.379, 5.576], [3.961, 7.389, 8.934], [6.796, 8.162, 7.481], [7.65, 5.815, 6.626], [4.055, 0.388, 8.061], [0.745, 3.134, 7.483], [0.594, 7.984, 11.854], [4.95, 6.34, 22.583], [6.051, 7.14, 18.254], [3.33, 2.551, 19.976], [6.798, 3.666, 16.776], [4.949, 2.456, 24.056], [6.558, 8.075, 19.976], [3.2, 3.752, 23.686], [10.196, 8.15, 19.824], [1.45, 2.457, 24.058], [6.701, 9.003, 23.684], [10.2, -0.027, 22.298], [6.7, 2.502, 22.102], [4.882, 4.409, 16.992], [4.952, 7.708, 24.054], [4.95, 10.149, 24.108], [2.794, 4.626, 13.455], [3.198, 2.502, 22.101], [9.795, 2.016, 16.277], [3.2, 9.003, 23.684], [10.147, 6.672, 18.335], [6.698, 3.752, 23.686], [10.146, 2.512, 20.046], [7.634, 5.236, 15.655], [9.821, 1.653, 18.297], [3.2, -0.026, 22.294], [6.878, 2.251, 15.445], [8.448, 6.339, 22.584], [10.203, 7.753, 22.097], [8.328, 9.084, 20.038], [3.755, 9.214, 18.216], [10.2, 9.0, 23.685], [8.405, 1.266, 20.416], [3.201, 5.225, 22.297], [0.179, 4.264, 19.293], [1.475, 1.684, 20.388], [1.449, 6.338, 22.582], [0.985, 1.262, 16.328], [3.512, 1.166, 18.531], [1.346, 4.952, 16.538], [8.45, 7.708, 24.055], [8.449, 10.149, 24.113], [6.764, 2.858, 20.024], [6.991, 2.068, 18.208], [4.998, 3.818, 20.189], [10.201, 2.5, 22.104], [8.335, 0.165, 18.621], [8.831, 5.193, 18.979], [3.143, 7.986, 19.946], [9.057, 3.901, 17.068], [4.951, 1.089, 22.583], [3.201, 7.752, 22.099], [1.45, 4.898, 24.109], [4.949, 4.898, 24.11], [4.837, 5.355, 18.826], [1.45, 1.089, 22.585], [8.451, 2.458, 24.058], [3.247, 6.624, 18.378], [4.938, 6.602, 20.494], [8.446, 4.898, 24.112], [6.698, 5.225, 22.296], [1.457, 6.637, 20.363], [6.703, 7.753, 22.098], [1.449, 7.707, 24.053], [6.702, -0.023, 22.296], [1.451, 10.148, 24.111], [1.488, 5.561, 18.447], [10.199, 3.752, 23.688], [6.874, 4.634, 18.678], [6.384, 9.86, 18.596], [5.254, 5.019, 14.538], [8.452, 1.09, 22.587], [10.198, 5.225, 22.298], [2.873, 4.17, 18.97], [8.377, 6.592, 20.357], [1.527, 9.162, 19.892], [9.844, 1.111, 12.803], [5.242, 8.354, 16.572], [4.703, 4.423, 9.582], [9.907, 5.247, 15.366], [9.816, 3.275, 14.338], [1.591, -0.135, 17.901], [9.147, 6.366, 11.059], [10.034, 9.588, 18.39], [9.594, 9.251, 13.889], [0.329, 8.071, 13.572], [5.127, 1.298, 20.393], [0.899, 6.884, 14.899], [4.754, -0.051, 19.119], [1.583, 8.641, 16.793], [6.346, 7.408, 15.048], [8.524, 3.798, 20.392], [3.296, 5.119, 15.486], [5.008, 4.248, 12.584]]}, "run_times": ["melt and quench of 2 cells with the learned potential PET-MAD, 64 runs (165 atoms): 2,014 to 6,081 s each on 4 vCPUs (AMD EPYC, Intel Xeon).", "r²SCAN relaxation, 128 runs (165 atoms): 111 to 1,196 s each on 16 vCPUs (AMD EPYC, Intel Xeon).", "HSE06 single point, 4 runs (165 atoms): 721 to 975 s each on 16 vCPUs (AMD EPYC, Intel Xeon)."]}